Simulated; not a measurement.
{"property": "core-level binding energies and their shifts (XPS)", "surface": "β-Si₃N₄(0001) with 6.0 NH₂ and 6.0 NH per nm²", "species": "XeF2 (xenon difluoride), after a reaction on the surface. It is split into Xe (with no bond to the surface), F (with no bond to the surface) and F (bonded to the surface's Si). Within the adsorbate 2 Xe–F bonds opened. Within the slab 1 Si–N bond opened and 1 N–N bond formed.", "structure_from": "r²SCAN+rVV10 in our DFT code relaxed it, after a search with a learned potential. That search was for the whole adsorbate and met this product on the way, so other products may lie lower, and the barrier to it wasn't calculated. In that functional it lies at -2.99 eV from the clean slab and the free adsorbate.", "series": ["Core levels of the products of the adsorption of fluorinating gases on β-Si₃N₄(0001) with 6.0 NH₂ and 6.0 NH per nm², changing the gas", "Core levels of the products of the adsorption of XeF2 on NHx-ended nitrides, changing the nitride", "Core levels of the products of the adsorption of XeF2 on the metals, nitrides and oxides that meet in selective deposition, changing the surface", "Core levels of the products of the adsorption of XeF2 on β-Si₃N₄(0001), changing how the surface is ended"], "slab": "The slab was cut from the bulk crystal, with five atomic planes. Its lowest layers are held at the bulk's places, and their cut bonds are capped with H. Its top was annealed with the learned potential PET-MAD-S 1.6, and r²SCAN+rVV10 then chose among several forms. Here its cell has 45 Si, 69 N, 45 H, Xe and 2 F in all, on 1.50 nm², which makes 0.67 of the added species per nm². The crystal's own narrow channels run straight through the slab, to its held back.", "definition": "A binding energy is the energy that takes one electron out of that atom's core shell, with the other electrons relaxed and the nuclei held, as in the main line of an X-ray photoelectron spectrum (XPS). It counts from the clean face's vacuum level, with the substrate's own lines held where they are on the clean face, as spectra are aligned in practice. A measured spectrum counts from the sample's Fermi level, and so lies several eV lower, so it's the distances between the lines here, the substrate's included, that compare with one. A shift is this line less the other, so that a positive one is a higher binding energy. Its initial-state part is the change in the depth of the shell's Kohn–Sham level without a hole, and its final-state part is the rest, which is negative where the hole is better screened. Satellites, multiplets and vibrations are left out.", "method": "Plane-wave PAW DFT in VASP 6.6.1, in r²SCAN, HSE06 and PBEsol, all on that one structure, with a cutoff of 450 eV, real-space projectors, Gaussian smearing of 0.05 eV, the Γ point, and the Coulomb kernel cut off across the vacuum. The PAW files are Si_GW, N_GW, H, Xe_GW and F. Each energy is the difference of two self-consistent total energies, with and without the hole (ΔSCF). The hole is spherical and has no spin, and the rest of the core is frozen. The runs have no spin. The electron leaves the slab. Our own classical correction turns the thin slab, with a hole in every cell, into a thick solid with one hole. It treats the hole as a charge in a layered dielectric (after Komsa and Pasquarello, Phys. Rev. Lett. 110, 095505, 2013), whose permittivity is the slab's own answer to a field in r²SCAN. With a hole the bands' fillings are held, with few or no empty bands, so VASP's warnings of too few bands and of their order are expected. The energy is minimised until a step gains under 3 meV, or for at most 16 steps (twice, if those still gain over 30), in PBEsol from the ground state's orbitals, and then in each other functional from the last one's. That aims at the state which grows out of the ground state, though where the hole pulls an empty level down, electrons can drift into it. Charges are Bader's, from critic2, and count the hole's own. They're only a rough guide to a shift, since a hole makes its atom's basin swell, and the border between two atoms of one element moves easily. So a species' gain of Bader electrons overstates what the hole draws from the slab, most of all where its atom is bonded to the surface. A bond here is a distance within about 0.4 Å of the sum of two covalent radii.", "scale": "The calculation gives only differences, so each functional is made to match one measured line of each element, which no shift depends on: F 1s at 694.31 eV in HF gas (as given by Beach, 1985); Xe 3d5/2 at 676.7 eV in Xe gas (as given by Schippers et al., 2014); Si 2p3/2 at 107.1 eV in SiH4 gas (our estimate from the 107.3 eV that Ozaki et al., 2016 give for Si 2p, which we take for the doublet's centre); N 1s at 405.52 eV in NH3 gas (as given by Jana and Herbert, 2023).", "known_errors": "Our lab check was on OH, water and small molecules on oxides, half of them on TiO₂. r²SCAN missed 14 measured shifts between two lines of one element in one sample by 0.30 eV on average, or 11% of their mean size (HSE06 by 0.31 eV and PBEsol by 0.29 eV), and by 1.1 at most, and had the right sign in 14 of the 14 of 0.2 eV or more. It missed 4 distances between lines of unlike elements by 0.34 eV on average, or 0.16% (HSE06 by 0.26 eV and PBEsol by 0.53 eV), and by 0.5 at most. That met our own marks. It had no case like this one, with such a species on this sort of substrate, so these values' errors may be larger. On the molecules by which we chose the PAW files, r²SCAN's shifts differed on average from those of all-electron PySCF, whose whole core relaxes, by 0.03 eV for F (3%; 8 molecules; 0.01 eV in the final-state part alone), 0.04 eV for Xe (1%; 2 molecules; 0.05 eV in the final-state part alone), 0.18 eV for Si (7%; 6 molecules; 0.11 eV in the final-state part alone) and 0.04 eV for N (1%; 8 molecules; 0.02 eV in the final-state part alone). In tests on a few insulators and semiconductors, a line moved by 0.03 eV on average and 0.16 at most with the holes twice as far apart, at the same coverage (21 holes, in PBEsol); by 0.03 eV on average and 0.10 at most with a thicker slab (9 holes, in PBEsol); by 0.01 eV on average and 0.08 at most with a finer k-mesh (15 holes, in PBEsol); by 0.03 eV on average and 0.13 at most with a cutoff of 600 eV and exact projectors (9 holes, in r²SCAN). Between our thin slabs of one compound, the distance of the substrate's own lines from each other varies by up to about 0.4 eV (0.7 in SrTiO₃). No shift of a surface species from a free molecule was checked against measurements, and such a one also has the error of the face's vacuum level. The lines are for this coverage, and include the field of the species in the other cells. In three PBEsol tests outside metals, a quarter of the coverage moved a line by 0.14 to 0.37 eV, or 14 to 27% of the species' change to the vacuum level. A line also depends on its structure: bonds 0.02 Å shorter moved one molecule's Hf 4f by 0.22 eV.", "substrate": {"about": "Its own lines are of a hole on one atom near the clean slab's middle, which is only 4 Å under its outermost atoms, moved by their initial-state shifts to the mean of that element's atoms there.", "binding_energy_eV": {"Si 2p3/2": {"r²SCAN": 104.67, "HSE06": 104.68, "PBEsol": 104.55}, "N 1s": {"r²SCAN": 400.42, "HSE06": 400.44, "PBEsol": 400.55}}, "standard_deviation_of_those_atoms'_levels_in_r²SCAN_eV": {"Si": 0.05, "N": 0.1}, "electronic_permittivity_in_the_slab's_middle_in_r²SCAN": 4.1, "change_of_the_vacuum_level_from_the_clean_face's_in_r²SCAN_eV": 1.01}, "lines": [{"line": "F 1s", "atom": "F1", "which_is": "F, bonded to Si of the surface", "atoms_like_it_with_itself": 1, "bond_lengths_ang": {"surface Si": [1.64]}, "hydrogen_bonds": ["accepted from N, 2.00 Å from the H"], "height_over_the_clean_face's_outermost_heavy_atom_ang": 0.0, "binding_energy_eV": {"r²SCAN": 689.67, "HSE06": 689.58, "PBEsol": 689.63}, "shifts": [{"from": "free XeF2's F bonded to Xe", "eV": {"r²SCAN": -1.67, "HSE06": -1.64, "PBEsol": -1.84}, "initial-state_part_in_r²SCAN_eV": -1.27, "final-state_part_in_r²SCAN_eV": -0.4}], "in_r²SCAN": {"bader_charge_without_and_with_the_hole_e": [-0.87, -0.05], "species'_gain_of_bader_electrons_with_the_hole": 0.17, "correction_for_the_hole's_images_already_included_eV": 2.05}}, {"line": "Xe 3d5/2", "atom": "Xe2", "which_is": "Xe (which has no bond to the surface)", "atoms_like_it_with_itself": 1, "height_over_the_clean_face's_outermost_heavy_atom_ang": 2.9, "binding_energy_eV": {"r²SCAN": 674.28, "HSE06": 674.24, "PBEsol": 674.28}, "shifts": [{"from": "free XeF2's Xe bonded to 2 F", "eV": {"r²SCAN": -5.33, "HSE06": -5.59, "PBEsol": -5.2}, "initial-state_part_in_r²SCAN_eV": -4.52, "final-state_part_in_r²SCAN_eV": -0.81}], "in_r²SCAN": {"bader_charge_without_and_with_the_hole_e": [0.01, 0.96], "species'_gain_of_bader_electrons_with_the_hole": 0.06, "correction_for_the_hole's_images_already_included_eV": 2.57}}, {"line": "F 1s", "atom": "F3", "which_is": "F (which has no bond to the surface)", "atoms_like_it_with_itself": 1, "hydrogen_bonds": ["accepted from N, 1.77 Å from the H", "accepted from N, 1.78 Å from the H", "accepted from N, 1.87 Å from the H", "accepted from N, 1.69 Å from the H"], "height_over_the_clean_face's_outermost_heavy_atom_ang": 1.1, "binding_energy_eV": {"r²SCAN": 685.37, "HSE06": 685.2, "PBEsol": 685.59}, "shifts": [{"from": "free XeF2's F bonded to Xe", "eV": {"r²SCAN": -5.97, "HSE06": -6.02, "PBEsol": -5.87}, "initial-state_part_in_r²SCAN_eV": -5.05, "final-state_part_in_r²SCAN_eV": -0.92}], "in_r²SCAN": {"bader_charge_without_and_with_the_hole_e": [-0.84, -0.03], "species'_gain_of_bader_electrons_with_the_hole": 0.18, "correction_for_the_hole's_images_already_included_eV": 2.23}}, {"line": "Si 2p3/2", "atom": "Si4", "which_is": "surface Si bonded to 3 N, and to F of the species", "atoms_like_it_with_itself": 1, "bond_lengths_ang": {"N": [1.71, 1.73, 1.75], "species F": [1.64]}, "height_over_the_clean_face's_outermost_heavy_atom_ang": -1.4, "binding_energy_eV": {"r²SCAN": 105.58, "HSE06": 105.63, "PBEsol": 105.39}, "shifts": [{"from": "the substrate's own line", "eV": {"r²SCAN": 0.91, "HSE06": 0.95, "PBEsol": 0.84}, "initial-state_part_in_r²SCAN_eV": 0.63, "final-state_part_in_r²SCAN_eV": 0.28}], "in_r²SCAN": {"bader_charge_without_and_with_the_hole_e": [3.13, 3.14], "correction_for_the_hole's_images_already_included_eV": 1.95}}, {"line": "N 1s", "atom": "N5", "which_is": "surface N bonded to H, N and 2 Si", "atoms_like_it_with_itself": 1, "bond_lengths_ang": {"H": [1.12], "N": [1.45], "Si": [1.83, 1.84]}, "hydrogen_bonds": ["donated to N, 1.58 Å from the H"], "height_over_the_clean_face's_outermost_heavy_atom_ang": -1.4, "binding_energy_eV": {"r²SCAN": 403.78, "HSE06": 403.84, "PBEsol": 403.8}, "shifts": [{"from": "the substrate's own line", "eV": {"r²SCAN": 3.36, "HSE06": 3.41, "PBEsol": 3.25}, "initial-state_part_in_r²SCAN_eV": 3.0, "final-state_part_in_r²SCAN_eV": 0.36}], "in_r²SCAN": {"bader_charge_without_and_with_the_hole_e": [-1.4, -1.18], "correction_for_the_hole's_images_already_included_eV": 1.97}}, {"line": "N 1s", "atom": "N6", "which_is": "surface N bonded to 2 H and N", "atoms_like_it_with_itself": 1, "bond_lengths_ang": {"H": [1.02, 1.02], "N": [1.45]}, "height_over_the_clean_face's_outermost_heavy_atom_ang": -0.6, "binding_energy_eV": {"r²SCAN": 404.43, "HSE06": 404.49, "PBEsol": 404.36}, "shifts": [{"from": "the substrate's own line", "eV": {"r²SCAN": 4.01, "HSE06": 4.06, "PBEsol": 3.81}, "initial-state_part_in_r²SCAN_eV": 3.24, "final-state_part_in_r²SCAN_eV": 0.77}], "in_r²SCAN": {"bader_charge_without_and_with_the_hole_e": [-0.86, -0.99], "correction_for_the_hole's_images_already_included_eV": 1.99}}], "agreement_of_the_functionals": {"shifts_whose_sign_they_agree_on": 6, "shifts_whose_sign_they_disagree_on": 0, "their_mean_span": "0.21 eV, or 6% of the shifts' mean size"}, "clean_face's_top_atoms'_binding_energies_in_r²SCAN_eV": ["N bonded to 2 H and Si, 0.0 Å deep: 402.16", "Si bonded to 4 N, 1.4 Å deep: 104.83", "N bonded to H and 2 Si, 1.5 Å deep: 400.95", "N bonded to 3 Si, 1.2 Å deep: 400.59", "Si bonded to 4 N, 2.9 Å deep: 104.71", "N bonded to 3 Si, 2.9 Å deep: 400.64"], "structure": {"about": "In Å, with z along the outward normal. The atoms with lines are numbered, and the rest of the species and the slab's nearest atoms follow.", "cell_ang": [[13.158, 0.0, 0.0], [-6.579, 11.395, 0.0], [0.0, 0.0, 22.0]], "atoms": ["F1 0.00 0.00 0.00", "Xe2 -3.47 3.11 2.88", "F3 -5.69 1.39 1.09", "Si4 0.16 0.85 -1.40", "N5 3.23 1.10 -1.45", "N6 2.32 0.29 -0.66", "H 2.39 0.61 0.30", "H 2.65 -0.67 -0.71", "H 4.17 1.03 -0.85", "H 5.98 0.78 0.59", "N -1.51 1.15 -1.58", "N 0.84 2.43 -1.26", "N 0.61 0.07 -2.90", "H -5.41 1.60 -0.64", "H -5.94 3.01 0.39", "Si 3.70 0.22 -2.99", "Si 2.50 2.79 -1.44", "H -4.29 0.26 0.57", "H 0.62 -1.77 -0.70", "H -2.08 1.06 -0.73", "N 5.34 0.30 -0.08", "N -5.81 1.41 -1.57", "N 3.06 3.47 -2.90", "N -5.82 3.95 0.00", "N 2.99 -1.32 -2.84", "N 5.40 0.09 -2.93", "N 3.01 3.52 0.00", "H -2.77 -0.51 0.51", "N -3.60 -0.24 0.00", "N 0.76 -2.36 -1.51"]}, "run_times": ["the ground state of a slab in VASP, in PBEsol and then r²SCAN and then HSE06, with its answer to a field (162 atoms): 1,609 s on 16 vCPUs (AMD EPYC).", "a core hole of a slab in VASP, in PBEsol and then r²SCAN and then HSE06, 6 runs (162 atoms): 823 to 1,053 s each on 16 vCPUs (AMD EPYC, Intel Xeon)."]}